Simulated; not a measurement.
{"formula": "BaSnTe2", "space_group": "P2_1/c", "property": "Mössbauer parameters", "of": {"nucleus": "119Sn"}, "method": {"name": "r²SCAN+rVV10", "program": "dft", "known_error": "In our tests its isomer shifts missed 27 measured ones by 0.12 mm/s on average, and its splittings were typically a quarter off, and too large for tin(II)."}, "notes": ["The parameters are for atoms at rest. Velocities are for the γ ray of 23.87 keV. The splitting has the sign of eQVzz, for the excited level's tabulated quadrupole moment Q of −132 mb (Stone, IAEA, INDC(NDS)-0833, 2021).", "The isomer shift is against CaSnO₃ or SnO₂, from the density at the nucleus by a straight line that is fitted to the measured shifts of 27 sites. How well it ranks similar crystals hasn't been tested.", "Spin–orbit coupling is left out, which can move the gradients at and beside Sn and Te. In our tests it moved some heavy elements' by next to nothing, and Bi's in Bi₂Se₃ by over half.", "The remaining notes are on the crystal's structure and ground state.", "The gap in r²SCAN+rVV10 is typically 20 to 30% too narrow, by our tests."], "caution": "The crystal's structure or ground state is in some doubt; see the notes after the results.", "values": {"sites": {"Sn": {"isomer_shift_mm_per_s": 3.03, "quadrupole_splitting_mm_per_s": 1.06, "Vzz_1e21_V_per_m2": -12.1, "asymmetry": 0.61, "Vzz_axis": "at 46° to its shortest bond (to Te)"}}}, "structure": {"cell": {"a": 6.802, "b": 12.942, "c": 6.847, "beta": 98.03}, "sites": [["Ba", "4e", 0.1082, 0.1045, 0.2879], ["Sn", "4e", 0.5773, 0.135, 0.8346], ["Te", "4e", 0.1495, 0.1306, 0.7961], ["Te", "4e", 0.3848, 0.6433, 0.0989]], "relaxed_in": "r²SCAN+rVV10", "starting_structure": "a guess, made by putting other elements into another crystal's structure, and relaxing or resizing it with learned potentials"}, "ground_state": {"method": "r²SCAN+rVV10", "program": "dft", "energy_above_hull_meV_per_atom": 24, "magnetic_order": "none"}, "notes_on_the_results": {"notes": ["By Löwdin's projections, Sn's valence shell holds 1.75 s and 2.07 p electrons, of which the p orbital along the axis of Vzz holds 0.80 electrons, and the two across it 0.63 each on average. These counts move charge from anions to cations, so they compare only between sites with like neighbours, and to about 0.03 electron. In our tests an imbalance of under 0.2 electron followed the gradient poorly. In a few test crystals an s electron was worth about +3.6 mm/s of shift, and a p electron −0.4.", "The remaining notes are on the crystal's structure and ground state.", "The crystal's relaxation moved far from the starting structure."]}, "run_times": {"this_property": ["r²SCAN+rVV10 single point with electric field gradients (16 atoms, 72 k-points): 20 s on 16 vCPUs (AMD EPYC).", "r²SCAN+rVV10 single point (16 atoms, 72 k-points): 28 s on 16 vCPUs (AMD EPYC).", "Together these used 13 vCPU-minutes."]}}